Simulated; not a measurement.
{"formula": "MnRhTaO6", "space_group": "P4_2nm", "property": "electric field gradients and quadrupole couplings", "method": {"name": "r²SCAN+U (U = 1.7 eV on Mn)", "program": "dft", "known_error": "In our tests on 74 crystals, none a known magnet or with a U, 83 quadrupole couplings lay typically 10% from the measured ones, but small ones can be far off, and in four salts with nearly degenerate d orbitals Fe's Mössbauer splittings were mostly 1.6 to 3 times too large."}, "notes": ["The gradients are for atoms at rest. Vzz is the tensor's principal value of largest size. A coupling is the size of eQVzz/h, for the isotope's tabulated quadrupole moment Q (Stone, IAEA, INDC(NDS)-0833, 2021). A site's number counts its element's sites in the structure's order.", "Spin–orbit coupling is left out, which can move the gradients at and beside Ta. In our tests it moved some heavy elements' by next to nothing, and Bi's in Bi₂Se₃ by over half.", "The gradients are those of the magnetic state, whose order, uneven filling of the orbitals or slight distortion can give a site a gradient or an asymmetry that the structure's symmetry forbids. Where it makes a site's atoms differ, the largest is given. An NQR line leaves out the hyperfine field of that order, which would split it.", "The remaining notes are on the crystal's structure and ground state.", "In our tests on oxides, the gap in r²SCAN with a U missed measured ones by 0.5 eV on average, and was about as often too wide as too narrow.", "r²SCAN+U can choose the wrong magnetic order, or give one to a crystal that really has none."], "caution": "Some of these results are doubtful; see the notes after them.", "structure": {"cell": {"a": 4.61, "c": 8.92}, "sites": [["Mn", "2a", 0, 0, 0], ["Rh", "2a", 0, 0, 0.3366], ["Ta", "2a", 0, 0, 0.6613], ["O", "4c", 0.1928, 0.1928, 0.1602], ["O", "4c", 0.1896, 0.1896, 0.8365], ["O", "4c", 0.2099, 0.2099, 0.5064]], "relaxed_in": "r²SCAN+U (U = 1.7 eV on Mn)", "starting_structure": "a calculated one from the Alexandria database"}, "values": {"sites": {"Mn": {"Vzz_1e21_V_per_m2": -1.92, "asymmetry": 0.65, "Vzz_axis": "at right angles to c (towards a neighbouring O)", "isotope": "55Mn", "quadrupole_coupling_size_MHz": 15.3, "highest_NQR_line_MHz": 4.29}, "Rh": {"Vzz_1e21_V_per_m2": 4.89, "asymmetry": 0.53}, "Ta": {"Vzz_1e21_V_per_m2": -7.13, "asymmetry": 0.21, "isotope": "181Ta", "quadrupole_coupling_size_MHz": 547, "highest_NQR_line_MHz": 117}, "O1": {"Vzz_1e21_V_per_m2": -9.65, "asymmetry": 0.36, "isotope": "17O", "quadrupole_coupling_size_MHz": 5.97, "highest_NQR_line_MHz": 1.75}, "O2": {"Vzz_1e21_V_per_m2": 8.62, "asymmetry": 0.91, "isotope": "17O", "quadrupole_coupling_size_MHz": 5.33, "highest_NQR_line_MHz": 1.43}, "O3": {"Vzz_1e21_V_per_m2": 8.91, "asymmetry": 0.93, "isotope": "17O", "quadrupole_coupling_size_MHz": 5.52, "highest_NQR_line_MHz": 1.48}}}, "ground_state": {"method": "r²SCAN+U", "program": "dft", "energy_above_hull_meV_per_atom": 22, "magnetic_order": "antiferromagnetic"}, "notes_on_the_results": {"notes": ["By Löwdin's projections, Mn's d orbitals hold 4.94 electrons, and dxy + dx²−y² − (dxz + dyz)/2 − dz² is −0.06, with z along the axis of Vzz. These counts move charge from anions to cations, so they compare only between sites with like neighbours, and to about 0.03 electron. A positive imbalance makes Vzz more positive, but uneven p orbitals, which aren't counted, often outweigh it.", "Where the asymmetry is near 1, Vzz's sign and axis say little."]}, "run_times": {"this_property": ["r²SCAN+U single point with electric field gradients (36 atoms, 96 k-points, spin-polarised): 72 s on 16 vCPUs (AMD EPYC).", "r²SCAN+U single point (36 atoms, 96 k-points, spin-polarised): 79 s on 16 vCPUs (AMD EPYC).", "Together these used 40 vCPU-minutes."]}}